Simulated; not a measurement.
{"formula": "CaAg5F8", "space_group": "I-4", "property": "band gap", "method": {"name": "HSE06, without phonons or spin–orbit coupling", "program": "dft", "known_error": "We have no test on such magnets, and in our tests on 44 magnetic insulators of 3d metals HSE06 missed the measured gap by 0.7 eV on average."}, "notes": ["The least direct gap is taken within one spin.", "Coordinates of k are in the reciprocal axes of the conventional cell.", "The remaining notes are on the crystal's structure and ground state.", "r²SCAN can choose the wrong magnetic order, or give one to a crystal that really has none."], "caution": "The crystal's structure or ground state is in some doubt; see the notes after the results.", "structure": {"cell": {"a": 6.947, "c": 7.835}, "sites": [["Ag", "2a", 0, 0, 0], ["Ag", "8g", 0.0818, 0.2582, 0.6423], ["Ca", "2c", 0, 0.5, 0.25], ["F", "8g", 0.0436, 0.3045, 0.9871], ["F", "8g", 0.0668, 0.1935, 0.3204]], "relaxed_in": "r²SCAN", "starting_structure": "a calculated one from the Alexandria database"}, "values": {"band_gap_eV": 1.66, "gap_type": "between opposite spins", "valence_top_at": "Γ", "conduction_bottom_at": "zone-boundary point k = (0, 0, 1)", "least_direct_gap_eV": 1.75, "least_direct_gap_at": "zone-boundary point k = (0, 0, 1)", "sizes_of_the_largest_moments_within_atomic_spheres_μB": {"Ag": 0.59}}, "ground_state": {"method": "r²SCAN", "program": "dft", "energy_above_hull_meV_per_atom": 20, "band_gap_eV": 0.52, "magnetic_order": "ferromagnetic", "kind_of_order_is_decided_in_this_method": false}, "notes_on_the_results": {"notes": ["The valence top is in the majority spin, and the conduction bottom in the other.", "The remaining notes are on the crystal's structure and ground state.", "The magnetic order is undecided, since the lowest states are too close to rank with confidence."]}, "run_times": {"this_property": ["HSE06 single point with band energies (14 atoms, 45 k-points, bands at 6 k-points, spin-polarised): 46 s on 16 vCPUs (AMD EPYC)."]}}